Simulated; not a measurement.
{"formula": "Tb7MnI12", "space_group": "R-3", "property": "Bader charges", "method": {"name": "r²SCAN+rVV10, with Bader's analysis of the density", "program": "our DFT code", "known_error": "In our tests on ten compounds of lanthanides with 4f in the core, our DFT code's charge on the lanthanide was 0.03 to 0.08 e higher than VASP's, and no other element's differed by more."}, "notes": ["Sites are numbered by element in the order of the structure's list, and are given only where an element's atoms differ by 0.05 e or more.", "A Bader charge is not an oxidation state: in a salt it's usually smaller, and in an alloy it also counts how the atoms share the space.", "Our own script averages the atoms' charges, and gives any maximum of the density on a bond between two like atoms of a non-metal or metalloid to those atoms.", "The values leave out spin–orbit coupling.", "The remaining notes are on the crystal's structure and ground state.", "Tb is calculated as trivalent, with its 4f electrons held in the core, so their moment and levels are left out. Its PAW file is pslibrary's, regenerated with an added f projector that was set by agreement with VASP.", "The ground state leaves out spin–orbit coupling, which may narrow or close its gap.", "Without a U, the gap in r²SCAN+rVV10 of a compound with moments on an open d shell can be several times too narrow.", "r²SCAN+rVV10 can choose the wrong magnetic order, or give one to a crystal that really has none."], "caution": "Some of these results are doubtful; see the notes after them.", "values": {"mean_charges_e": null}, "structure": {"cell": {"a": 15.415, "c": 10.676}, "sites": [["Tb", "3a", 0, 0, 0], ["Tb", "18f", 0.0445, 0.1609, 0.3579], ["Mn", "3b", 0, 0, 0.5], ["I", "18f", 0.016, 0.5874, 0.1601], ["I", "18f", 0.0508, 0.1823, 0.8401]], "relaxed_in": "r²SCAN+rVV10", "starting_structure": "a calculated one from the Materials Project"}, "ground_state": {"method": "r²SCAN+rVV10", "program": "our DFT code", "energy_above_hull_meV_per_atom": 3, "magnetic_order_without_4f_moments": "antiferromagnetic"}, "notes_on_the_results": {"notes": ["A run for this analysis departs from the ground state's: a moment differs by 3.88 μB. So one of the two isn't converged, or they are in different states. For that reason its figures, which follow, don't count as the crystal's values.", "Bader charges, in e, as each element's mean: Tb +1.51, Mn −2.21 and I −0.70.", "Where an element's atoms differ, their charges by site are: Tb1 +1.84 and Tb2 +1.46.", "The atoms' regions have mean volumes, in Å³, of: Tb 19.7, Mn 30.8 and I 46.7."]}, "run_times": {"this_property": ["Our DFT code, r²SCAN+rVV10 single point with Bader charges (40 atoms, 32 k-points, spin-polarised): 3.8 min on 16 vCPUs (AMD EPYC)."]}}